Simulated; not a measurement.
{"formula": "LiOsO3", "space_group": "R-3c", "property": "surface energy and band edges", "of": {"face": "(1 0 -1 1)", "terminations": ["half a plane of LiO, with O at 0.53 Å beneath it as cut", "half a plane of LiO, with O at 0.53 Å beneath it as cut"]}, "method": {"name": "r²SCAN on a slab", "program": "dft"}, "notes": ["The cut leaves half of one plane on each side, and a face that ends in a whole plane can have very different values.", "The slab's two sides end in the same planes, but their atoms may lie differently, so its energy and stress are their means, and any pair of numbers has one for each.", "The slab is bare and stoichiometric. A learned potential (PET-OMat) chose its cut and starting positions, from which r²SCAN relaxed it, with its middle held.", "The values leave out spin–orbit coupling.", "The remaining notes are on the crystal's structure and ground state.", "A real form can lie above another if it is made at high pressure or temperature. DFT can also misrank two forms, as r²SCAN puts rutile above anatase, and hcp Co above bcc.", "With spin–orbit coupling a gap in r²SCAN is usually too narrow, so it needn't be nearer the real one than the gap without.", "The magnetic orders were compared without spin–orbit coupling, which is strong on Os, and can change which is lowest.", "r²SCAN can choose the wrong magnetic order, or give one to a crystal that really has none."], "caution": "The crystal's structure or ground state is in some doubt; see the notes after the results.", "structure": {"cell": {"a": 5.1, "c": 13.145}, "sites": [["Li", "6a", 0, 0, 0.25], ["Os", "6b", 0, 0, 0], ["O", "18e", 0.3744, 0, 0.25]], "relaxed_in": "r²SCAN", "starting_structure": "a calculated one from the Materials Project", "slab": {"atoms": 100, "thickness_A": 20.9, "surface_cell": {"a": 5.28, "b": 8.94, "gamma": 92.3}}}, "values": {"mean_surface_energy_J_per_m2": null, "ionisation_energy_eV": null, "electron_affinity_eV": null}, "ground_state": {"method": "r²SCAN", "program": "dft", "energy_above_hull_meV_per_atom": 7, "magnetic_order": "antiferromagnetic"}, "notes_on_the_results": {"notes": ["The slab, or the cell that it's set against, may not have kept the crystal's state of spins and orbitals, since the slab has under a quarter of that cell's gap. More than 3.5 Å below the face, neighbouring atoms move 0.6 Å against each other as the slab relaxes, so it may no longer be a piece of this crystal. So its figures are unreliable, and none is given as a value.", "The cut breaks 12.7 Os–O (1.94 Å) and 8.5 Li–O (1.91 Å) bonds per nm², besides 17.0 Li–O (2.72 Å) contacts, for the two new faces together.", "The remaining notes are on the crystal's structure and ground state.", "The crystal lies 7 meV per atom above another structure of this formula, one from the Materials Project in space group R3c.", "Without a U, the gap in r²SCAN of a compound with moments on an open d shell can be several times too narrow."], "on_the_method": {"known_error": "None applies, since it gives no value."}}, "run_times": {"this_property": ["The learned potential PET-OMat, first guess at the structure, which DFT may not use (10 atoms): 7 s on 4 vCPUs (Intel Xeon).", "The learned potential PET-OMat, screening and relaxations of candidate slabs, 3 runs (at most 96 atoms): from 2.2 min (1 face) to 7.7 min (14 faces) on 16 vCPUs, summing to 12 min.", "r²SCAN single point, 27 runs (spin-polarised): from 13 s (20 atoms, 216 k-points) to 10 min (100 atoms, 77 k-points, cell with vacuum) on 16 vCPUs, summing to 72 min.", "r²SCAN single point, 3 runs (10 atoms, spin-polarised): from 22 s (360 k-points) to 23 s (324 k-points) on 4 vCPUs (AMD EPYC), summing to 68 s.", "r²SCAN relaxation in a fixed cell, 17 runs (spin-polarised, cell with vacuum): from 26 s (30 atoms, 25 k-points, 6 steps) to 14 min (100 atoms, 35 k-points, 11 steps) on 16 vCPUs, summing to 47 min.", "r²SCAN single point with band energies, 3 runs (spin-polarised, cell with vacuum): from 3.7 min (50 atoms, 121 k-points, bands at 38 k-points) to 7.0 min (100 atoms, 24 k-points, bands at 29 k-points) on 16 vCPUs, summing to 16 min.", "r²SCAN single point with band energies, 2 runs (10 atoms, bands at 1 k-point, spin-polarised): 5 s (4×4×4 k-mesh) and 8 s (6×6×6 k-mesh) on 4 vCPUs (AMD EPYC).", "HSE06 single point with band energies (10 atoms, 4×4×4 k-mesh, bands at 7 k-points, spin-polarised): 21 s on 16 vCPUs (AMD EPYC).", "Together these used 39 vCPU-hours.", "These runs were for 7 cuts of its faces together."]}}